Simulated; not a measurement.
{"step": "Ta(NH3)Cp(CO)* → Ta(NH2)Cp(CO)* + H*", "abbreviations": {"Cp": "cyclopentadienyl, C5H5"}, "face": "ε-TaN(10-11)", "about": "Part of a network of reactions for the thermal atomic layer deposition of TaN on itself. The slab was cut from the crystal at rev-vdW-DF2's lattice (a = 5.210, c = 2.913 Å), and is 9.2 Å thick, with its lowest 58% of atoms held and N outermost. In rev-vdW-DF2 it had the lowest surface energy of 12 endings with the film's own formula, of 4 low-index faces that aren't polar, each in its smallest cell. In rev-vdW-DF2's tests of this slab with Cl, CO and an adatom, a finer k-mesh than the energies' moved an energy of adsorption by up to 0.02 eV (0.7%), a wider cell (where the site was the same) by 0.006 eV (0.3%), and more held layers by 0.03 eV (1.1%), where the percentages are of those energies' mean size. Vibrations are taken on a rigid slab, so by the reduced mass the stretch of a bond to one of its N, other than H's, can be a quarter or more too low. The film is taken to be this form of the crystal, though it may grow in another, or be amorphous.", "method": "Plane-wave PAW DFT in our DFT code. rev-vdW-DF2 made the structures and vibrations, from starts that learned potentials proposed, and r²SCAN+rVV10, optB88-vdW and RPBE are single points on those structures. optB88-vdW is close kin to rev-vdW-DF2, so their agreement shows little, and RPBE has no dispersion, so it binds large fragments too weakly. A star marks what is adsorbed. Each fragment is alone in its cell on a clean face, where a film that grows is crowded and rough. Energies are electronic, with no zero-point energy unless they say so. The slab is Ta48N48, with its lowest 56 atoms held, in a cell of 1.12 nm² by 27.5 Å, with a dipole correction. Its k-mesh is 2×2 shifted for structures and 3×3 shifted for energies, which are extrapolated from a Gaussian smearing of 0.2 eV. Each energy had a search for lower electronic states. rev-vdW-DF2's also tested for a magnet, and the other methods have spin only where it found one. Wavenumbers are with the slab held still, so by the reduced mass the stretch of a bond to one of its atoms is too low, by up to about half where that atom is much the lighter. Reactants and products are each at their lowest found, and apart, from runs that aren't among those timed here. Atoms count as bonded within 1.22 times the sum of their covalent radii plus 0.1 Å, and hollows of different stacking aren't told apart.", "search": "The learned potential PET-MAD began 18 scans and 40 guesses with the bonds half made, and refined the lowest, which it also tried at 24 other places. Another learned potential climbed from 32 copies of the lowest tops. A second search began from a low pose of Ta(NH3)Cp(CO)* that DFT had relaxed. DFT tried 7 of the lowest paths, and a lower one may exist. Moves between sites and conformers are taken to be faster than the step. One calculator jumped between all these structures, which is the likely cause of any warning on its trajectory's energy.", "known_errors": ["Against 15 barriers of small molecules on Ru, Rh, Ir and NiAl, derived from measurements (three are those of functionals that match molecular beams, one of them RPBE), the mean absolute error was 0.41 eV (46% of the mean size) in rev-vdW-DF2, 0.50 (55%) in r²SCAN+rVV10, 0.35 (39%) in optB88-vdW and 0.16 (18%) in RPBE. On average rev-vdW-DF2 put the 7 from the gas 0.56 eV (77%) too low, the 5 splittings on the surface 0.29 eV (31%) too low and the 3 recombinations 0.28 eV (22%) too high. In rev-vdW-DF2, 29 differences between them of over 0.2 eV (0.87 on average) were 58% off, and 86% had the right sign. So rev-vdW-DF2 missed our pass mark (0.2 eV and 25%, with differences under 50% off and 85% right in sign). RPBE met it. Trends between faces are barely tested. No measured case had a halogen, a precursor or a large ligand, or was on Mo or a silicide.", "In all 26 whole reactions that were checked against tabulated enthalpies (of metal halides, carbonyls and RuO₄), all four methods put the way from the gaseous precursor to the film too far uphill, by a mean 1.6 to 1.9 eV a molecule (47% to 57% of the mean size). Their spread doesn't show this error, and how it's shared among the steps is unknown.", "A random 162 steps were searched again on PET-MAD alone, about three times as hard and from another seed. In rev-vdW-DF2 its top was over 0.1 eV lower (about 14% of a typical barrier) in 24, and that much higher in 11. Only 10 of the lower ones were converged saddles that lead to the products, and those were at most 0.5 eV lower.", "As a test of the program alone, VASP made r²SCAN+rVV10 single points on the same structures for 1099 steps of smaller fragments without spin. Its barriers differed from our DFT code's by a mean 0.004 eV (0.6% of their mean size), and by at most 0.03."], "outcome": "The top is a saddle that was converged on DFT's forces, with a negative curvature along its mode. DFT relaxations from its two sides gave the structures before and after it. Those could stop at 0.05 eV/Å, so either may be a shelf and no true minimum.", "top_above_the_reactants_eV": {"rev-vdW-DF2": 1.0, "r²SCAN+rVV10": 1.11, "optB88-vdW": 1.01, "RPBE": 1.05, "range": "0.11 eV, 11% of their mean size (0.11 eV without RPBE)"}, "reaction_energy_eV": {"rev-vdW-DF2": -1.5, "r²SCAN+rVV10": -1.56, "optB88-vdW": -1.67, "RPBE": -1.95, "range": "0.45 eV, 27% of their mean size (0.17 eV without RPBE)", "signs": "agree"}, "rates": {"about": "By transition-state theory, at kT/h over the highest in free energy of the top and the two sides, with no tunnelling, diffusion or count of equivalent paths. Where two fragments meet, a constant is per site, and is to be multiplied by both coverages. The adsorbate's atoms vibrate harmonically on a rigid slab, with imaginary modes and those under 50 cm⁻¹ raised to that, which understates the entropy of what is loosely bound.", "°C": [200, 300, 400], "forward": {"rev-vdW-DF2_zero_point_change_to_the_top_eV": -0.2, "rev-vdW-DF2_prefactor_over_the_top_at_300_°C_per_s": "4.8e+12", "log10_rate_constant_per_s": {"rev-vdW-DF2": [4.1, 5.6, 6.7], "r²SCAN+rVV10": [2.9, 4.6, 5.9], "optB88-vdW": [4.0, 5.5, 6.7], "RPBE": [3.5, 5.2, 6.3], "range": [1.2, 1.0, 0.8], "range_without_RPBE": [1.2, 1.0, 0.8]}}, "backward": {"rev-vdW-DF2_zero_point_change_to_the_top_eV": -0.22, "rev-vdW-DF2_prefactor_over_the_top_at_300_°C_per_s": "5.2e+12", "log10_rate_constant_per_s": {"rev-vdW-DF2": [-11.7, -7.3, -4.2], "r²SCAN+rVV10": [-13.4, -8.8, -5.5], "optB88-vdW": [-13.5, -8.9, -5.6], "RPBE": [-16.9, -11.7, -7.9], "range": [5.2, 4.4, 3.7], "range_without_RPBE": [1.8, 1.6, 1.4]}}}, "in_rev-vdW-DF2": {"apart": {"Ta(NH3)Cp(CO)*": "Ta to 2 N and 4 Ta; C to 1 Ta (×2); C to 3 Ta; H to 1 Ta; C to 2 Ta (×2); O to 1 Ta", "Ta(NH2)Cp(CO)*": "Ta to 2 N and 4 Ta; C to 2 Ta; O to 1 Ta; N to 1 Ta", "H*": "H to 2 Ta"}, "along_the_path": {"before": {"eV_against_the_top_on_the_structures_mesh": -0.99, "parting_N14–H16_Å": 1.03, "bonded": "Ta to 2 N and 4 Ta; C to 1 Ta (×2); C to 3 Ta; H to 1 Ta; C to 2 Ta (×2); O to 1 Ta"}, "top": {"eV_against_the_top_on_the_structures_mesh": 0.0, "parting_N14–H16_Å": 1.47, "bonded": "Ta to 2 N and 4 Ta; C to 1 Ta (×2); C to 3 Ta; H to 1 Ta; C to 2 Ta (×2); O to 1 Ta"}, "after": {"eV_against_the_top_on_the_structures_mesh": -1.09, "parting_N14–H16_Å": 2.73, "bonded": "Ta to 2 N and 4 Ta; C to 1 Ta (×2); C to 3 Ta; H to 1 Ta (×2); C to 2 Ta (×2); O to 1 Ta"}}, "at_the_top": {"bonds_to_the_slab_Å": {"Ta1–N(s)": [2.1, 2.12], "Ta1–Ta(s)": [2.82, 2.96, 3.23, 3.24], "C2–Ta(s)": [2.54], "C4–Ta(s)": [2.5, 2.6, 2.79], "H5–Ta(s)": [2.16], "C6–Ta(s)": [2.38, 2.46], "C8–Ta(s)": [2.34], "C12–Ta(s)": [2.22, 2.23], "O13–Ta(s)": [2.08]}, "own_bonds_Å": {"C2–C4": 1.44, "C4–C6": 1.52, "Ta1–C8": 2.5, "C6–C8": 1.54, "Ta1–C10": 2.23, "C2–C10": 1.44, "C8–C10": 1.49, "Ta1–C12": 2.15, "C12–O13": 1.32, "Ta1–N14": 2.13, "Ta1–H16": 1.97}, "bader_charge_e": -1.28, "bader_charges_e": {"Ta1": 1.89, "C2": -0.17, "C4": -0.34, "C6": -0.41, "C8": -0.38, "C10": -0.25, "C12": -0.22, "O13": -1.1, "N14": -1.1}, "work_function_eV": {"clean": 4.28, "with_it": 3.75}, "d_band_centre_of_the_bonded_atoms_when_clean_eV": 0.92, "largest_move_of_a_slab_atom_Å": 0.15, "wavenumbers_cm-1": "1240i 90 107 124 159 174 175 194 225 258 278 294 342 370 393 411 436 499 561 577 597 611 630 674 719 741 788 811 868 879 916 944 948 977 1012 1088 1150 1178 1215 1243 1277 1360 1401 1527 2549 2991 3023 3042 3076 3373 3476", "structure_Å": "Ta1 0.00 0.00 1.05; C2 0.99 -2.70 1.69; H3 0.25 -3.45 1.98; C4 2.17 -3.03 0.95; H5 2.62 -4.01 1.30; C6 3.09 -1.81 0.98; H7 4.09 -1.98 1.40; C8 2.28 -0.74 1.75; H9 2.86 -0.05 2.37; C10 1.11 -1.42 2.35; H11 0.83 -1.30 3.40; C12 -1.82 1.09 0.70; O13 -2.72 1.78 1.37; N14 0.05 1.26 2.77; H15 0.80 1.30 3.46; H16 0.38 1.89 1.48; H17 -0.67 1.95 3.00; Ta(s) -1.61 0.07 -1.27; Ta(s) 0.42 -2.63 -0.78; Ta(s) 0.37 2.65 -0.78; N(s) 0.45 0.57 -0.92; Ta(s) 2.54 -0.01 -0.46; N(s) -1.11 -1.54 0.11; Ta(s) 3.85 -2.57 -1.23; Ta(s) 2.58 -5.13 -0.54; Ta(s) -2.77 2.68 -0.50"}}, "run_times": ["a search for a fragment's poses with the learned potential PET-MAD (113 atoms): 1,012 s on 16 vCPUs (AMD EPYC).", "a search for a step's saddles with the learned potential PET-MAD, 2 runs (113 atoms): 1,105 to 2,127 s each on 16 vCPUs (AMD EPYC).", "rev-vdW-DF2 search for a saddle and its ends in our DFT code, with the learned potential PET-MAD choosing the steps, 3 runs (113 atoms): 940 to 2,094 s each on 16 vCPUs (AMD EPYC).", "rev-vdW-DF2 relaxation of a slab in our DFT code (96 atoms): 72 s on 16 vCPUs (AMD EPYC).", "rev-vdW-DF2 single point on a slab in our DFT code, with a search for lower electronic states, 3 runs (96 to 113 atoms): 88 to 701 s each on 16 vCPUs (AMD EPYC, Intel Xeon).", "r²SCAN+rVV10 single point on a slab in our DFT code, with a search for lower electronic states, 2 runs (96 to 113 atoms): 280 to 305 s each on 16 vCPUs (AMD EPYC).", "optB88-vdW single point on a slab in our DFT code, with a search for lower electronic states, 2 runs (96 to 113 atoms): 127 to 131 s each on 16 vCPUs (AMD EPYC, Intel Xeon).", "RPBE single point on a slab in our DFT code, with a search for lower electronic states, 2 runs (96 to 113 atoms): 103 to 387 s each on 16 vCPUs (Intel Xeon).", "searches for saddles and their ends with a learned potential, and not DFT (113 atoms): 36 s on one shared H100.", "rev-vdW-DF2 force constants of an adsorbate by finite differences in our DFT code, 3 runs (113 atoms): 1,096 to 1,433 s each on 16 vCPUs (AMD EPYC, Intel Xeon)."]}